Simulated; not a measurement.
{"what": "the N 1s and Ga 2p XPS lines at a defect", "defect": "a vacancy of Ga", "place": "6.1 Å into the GaN from interface 1, the Ga face, (0001), of GaN under Al₂O₃", "stack": "Al₂O₃ on GaN(0001)", "series": ["XPS lines: the Ga vacancy in a stack of Al₂O₃ on GaN(0001), by its depth at interface 1, the Ga face, (0001), of GaN under Al₂O₃"], "model": "The clean cell has 285 atoms and is 11.5 × 11.5 Å in the plane. It repeats 13 Å of GaN and 11 Å of amorphous Al₂O₃, with no vacuum. The cell is a periodic stack of 13 Å of GaN(0001), at its own r²SCAN lattice in the plane, and 11 Å of amorphous Al₂O₃, of about 3.2 g/cm³. The channel's two faces have 14 Ga–O, 12 N–Al, 3 N–H and 1 Ga–H bonds. The film has just enough oxygen to close every shell. The learned potentials NEP89 and PET-MAD melted the film and cooled it over about 110 ps, with restraints that kept the faces' chosen bonds, the layers and a small dipole, and hindered its crystallising. It was chosen from several such quenches for a clean gap and a weak field in the channel, in r²SCAN. r²SCAN made and undid 24 defects in it, to let it settle, and relaxed its atoms and its period. A real interface has many local structures, and this is only one model. The disorder of so small a cell leaves a built-in field of about 0.9 V/nm in the film, in HSE06, which shifts its levels with depth. The Al₂O₃ has partly ordered, following the crystal, with its O in five planes, so it is no true glass, though its band edges are taken as the glass's.", "method": "XPS binding energies by ΔSCF in VASP 6.6.1, with plane waves to 420 eV and PAW potentials, in the screened hybrid HSE06, the meta-GGA r²SCAN and the GGA PBEsol, each self-consistent. A binding energy is the total energy with one core electron taken from one atom, less the ground state's, with the atoms held. The valence electrons relax about the hole. The hole is spherical and has no spin, and the other core electrons are frozen, so there are no multiplets, spin–orbit splittings, satellites or widths. The structures were relaxed beforehand in our DFT code's HSE06. The runs have the one k-point (¼, ¼, ¼). The electron leaves the cell, and the hole's periodic images are removed by this study's own solution of Komsa and Pasquarello's model, with the layers' calculated optical permittivities. That leaves a lone hole at its nearest interface, with the thick layer on each side going on for ever, and with any layer of under 8.5 Å between them as it is. No layer has free carriers. The defect has the lowest form that a search found near its site, from starts that were built by rule or proposed by learned potentials. It's named as it was built, and its bonds show what it became. Only a few of the added and near atoms have a hole. Most near ones were picked for a bond to an added atom or for the largest change of their potential in our DFT code, so they aren't typical. Each charge has the spin that a search for lower electronic states found in our DFT code, and keeps it with the hole. Of the charges that stayed at the defect, those given are up to three that HSE06 has lowest as the Fermi level crosses the gap of GaN, with the one at its top, and the neutral one of a bare O vacancy. None under −4 was tried, and those over +4 only for some impurities and added protons. The defect's own images are removed by that model too, with static permittivities, and its cell is lined up with the clean stack at the far atoms. The PAW files are Al_GW, Ga_d, H, N and O. VASP's warning from BRMIX comes once, as a charged cell's run starts from neutral atoms' densities, and is harmless there. Where mixing didn't settle, a run went on by direct minimisation, and any error from FEXCP is that first try's.", "known_errors": "Against measurements, this study's HSE06 values (r²SCAN's at metals) were off on average by 0.32 eV (28.4%) in 55 shifts of atoms at interfaces or defects (with the right sign in 50 of the 51 of 0.3 eV or more), 0.33 eV (12.1%) in 16 shifts between layers (with the right sign in 16 of the 16 of 0.3 eV or more) and 0.42 eV (42% of a typical shift of 1 eV) in 38 lines counted from another element's or from a metal's Fermi level. Our marks are 25% with nine right signs in ten for each of the first two groups, and 0.5 eV for the third. By those, the first misses. Without GeO₂'s values, whose miss led us to change Ge's PAW file, the first group was 0.29 eV (26.6%) off, and the first misses. 49 more measured values have no calculated one. A measured peak's assignment to a bonding is itself often inferred, and some were measured on another shell, as Ga's and Ge's 3d. Of the shifts in the first two groups, Ga's 6 were 0.39 eV (55%) off, too small. As a test of the frozen core, HSE06's shifts between gas molecules were set against all-electron ΔSCF in PySCF: N 1s was, on average over 5 shifts, 0.07 eV (2%) off; Ga 2p was, on average over 2 shifts, 0.08 eV (5%) too large. In r²SCAN, a cell of twice the area moved six shifts in three clean stacks by up to 0.04 eV (4% of a shift of 1 eV), and a 4 × 4 mesh of k-points by up to 0.01. A shift between two layers includes this model's interface dipole. Its error can only be judged from the band offsets, which have the functional's own error too. In our DFT code's HSE06 its barrier for holes from GaN into amorphous Al₂O₃, at its (0001) face, is 0.65 eV (60%) under the median of 5 laboratories' measurements, which span 1.4 eV. In our DFT code's HSE06 its barrier for holes from GaN into amorphous Al₂O₃, at its (000-1) face, is 0.56 eV (28%) under one laboratory's measurement. Over this study's defects the size checks average 0.02, 0.03 and 0.07 eV at charges 0, ±1 and ±2 (about 9, 3 and 6% of the initial-state changes), though far-reaching forms have none. At ±3 and ±4, where few have one, the correction for the defect's images averages 0.4 eV (25%). No higher charge has one, so those are the least sure. ", "notes": ["With the defect in charge +3, a neighbouring N has moved into the vacant site; N74 lies 2.0 Å from its own site in the clean stack; N74 has moved onto the site of Ga79.", "An unpaired electron splits the lines of the atoms that it lies on, and the values are of the mean.", "No value is given where it wasn't run, as r²SCAN's hole had drawn electrons into an empty level. That is so in HSE06 for N74 in charge +3.", "No value is given where the hole pulls an empty level under the filled ones, and draws electrons into it, which sudden photoemission need not do. That is so in r²SCAN and PBEsol for N74 in charge +3, and in PBEsol for N74 in charge 0 and N94 in charge 0.", "No value is given where the hole moves an electron from one of the defect's orbitals to another, which sudden photoemission need not do. That is so in HSE06 and r²SCAN for N74 in charge 0 and N94 in charge 0."], "conventions": "A shift is positive where the binding energy is higher, and counts from a layer's mean line in the clean stack: N 1s and Ga 2p from that of the GaN. A mean line is that of the layer's regular inner atoms, with their mean initial state and the mean screening of up to three of them. A shift's initial-state part is that of the core's Kohn–Sham level in the ground state, and its final-state part is the rest, which comes from how the hole is screened. Each binding energy is calculated as a difference from the same line in a gas, and put on an absolute scale by the measured N 1s at 405.56 eV in NH₃ (as given in Huang, J. Chem. Theory Comput., 20, 7990, 2024). A shift uses no measured value. The valence edge of GaN is its bulk's, at the layer's middle in the clean stack, in each functional's own bands, and a crystal's includes spin–orbit coupling. Its distance from this cell's last filled level is our DFT code's, with r²SCAN's for PBEsol. A measurement from the Fermi level is higher by that level's height over the edge. An IAO charge is an atom's charge in our DFT code's intrinsic atomic orbitals, in HSE06, without the hole. Atoms keep their numbers in the clean stack. A depth counts from the plane that divides two layers, which an interface's own atoms can lie on either side of. Interface 1 is the Ga face, (0001), of GaN under Al₂O₃. Interface 2 is the N face, (000-1), of GaN under Al₂O₃. Added atoms follow the last. A change is an atom's binding energy with the defect, less its own in the clean stack. Places in Å count from the defect's centre, with z across the layers. In the model of the images the defect is three Gaussian charges of either sign, at that centre and 4 Å above and below it, which add up to its own and are fitted to the far atoms' levels. A size check is what a cell of twice the area, relaxed again, would add to a line's initial-state part, going by the potential at that atom in our DFT code's HSE06. The values don't include it.", "mean_lines_of_the_clean_stack": [{"line": "Ga 2p", "layer": "GaN", "inner_atoms": 45, "of_which_a_hole_counts_in_the_mean": 1, "shift_eV": "the zero", "Ga 2p binding energy from the valence edge of GaN, less that of gaseous GaCl₃ from the vacuum, eV": {"HSE06": -11.11, "r²SCAN": -10.53, "PBEsol": -10.21}, "standard_deviation_of_their_initial_state_shifts_in_PBEsol_eV": 0.05, "slope_of_the_layer's_initial_state_shifts_along_z_in_PBEsol_eV_per_nm": -0.08, "part of the line that is screening by the other layers, in the continuum model, eV": 0.04}, {"line": "N 1s", "layer": "GaN", "inner_atoms": 45, "of_which_a_hole_counts_in_the_mean": 1, "shift_eV": "the zero", "N 1s binding energy from the valence edge of GaN, eV": {"HSE06": 395.28, "r²SCAN": 395.74, "PBEsol": 396.2}, "standard_deviation_of_their_initial_state_shifts_in_PBEsol_eV": 0.04, "slope_of_the_layer's_initial_state_shifts_along_z_in_PBEsol_eV_per_nm": -0.08, "part of the line that is screening by the other layers, in the continuum model, eV": 0.04}], "the_same_atoms_in_the_clean_stack": [{"atom": "N74", "place": "6.2 Å into the GaN from interface 2", "bonds_angstrom": {"Ga89": 1.944, "Ga79": 1.945, "Ga90": 1.945, "Ga59": 1.95}, "iao_charge": -0.85, "N 1s shift, eV": {"HSE06": -0.01, "r²SCAN": -0.01, "PBEsol": -0.01}, "parts_of_PBEsol's_shift_eV": {"initial_state": -0.02, "final_state": 0.01}}, {"atom": "Ga139", "place": "0.8 Å into the GaN from interface 1", "bonds_angstrom": {"N124": 1.945, "N134": 1.949, "O154": 1.952, "N125": 1.961}, "iao_charge": 0.94, "Ga 2p shift, eV": {"HSE06": 0.46, "r²SCAN": 0.43, "PBEsol": 0.39}, "parts_of_PBEsol's_shift_eV": {"initial_state": 0.15, "final_state": 0.24}}, {"atom": "N94", "place": "4.1 Å into the GaN from interface 1", "bonds_angstrom": {"Ga109": 1.936, "Ga110": 1.945, "Ga119": 1.946, "Ga79": 1.954}, "iao_charge": -0.85, "N 1s shift, eV": {"HSE06": 0.01, "r²SCAN": 0.01, "PBEsol": 0.01}, "parts_of_PBEsol's_shift_eV": {"initial_state": -0.01, "final_state": 0.02}}], "with_the_defect": [{"charge": "+3", "net_spin_moment_mu_B": 0, "Fermi levels at which our DFT code's HSE06 has it lowest of the charges that stayed at the defect, in eV over the valence edge of GaN where that layer comes nearest, in a gap of 3.21 eV": [0.1, 0.87], "place": "6.1 Å into the GaN from interface 1", "new_bonds_angstrom": {"N64–N74": 1.4, "N74–N94": 1.26, "Al178–O217": 2.27}, "broken_bonds_angstrom": {"Ga59–N74": 3.85, "N74–Ga89": 3.03, "N74–Ga90": 3.77, "N94–Ga110": 2.88}, "atoms_with_a_hole": [{"atom": "N74", "which": "0.7 Å from the defect's centre", "place": "5.8 Å into the GaN from interface 1", "bonds_angstrom": {"N94": 1.261, "N64": 1.4}, "bond_angles_degrees": [120], "iao_charge": 0.1, "size_check_eV": 0.0}, {"atom": "Ga139", "which": "5.2 Å from the defect's centre", "place": "0.8 Å into the GaN from interface 1", "bonds_angstrom": {"O154": 1.912, "N124": 1.95, "N134": 1.957, "N125": 1.972}, "iao_charge": 0.96, "Ga 2p shift, eV": {"HSE06": 1.44, "r²SCAN": 1.37, "PBEsol": 1.3}, "parts_of_PBEsol's_shift_eV": {"initial_state": 1.07, "final_state": 0.23}, "change_eV": {"HSE06": 0.99, "r²SCAN": 0.95, "PBEsol": 0.91}, "parts_of_PBEsol's_change_eV": {"initial_state": 0.92, "final_state": -0.01}, "size_check_eV": 0.01}, {"atom": "N94", "which": "1.6 Å from the defect's centre", "place": "4.6 Å into the GaN from interface 1", "bonds_angstrom": {"N74": 1.261, "Ga109": 2.009, "Ga119": 2.106}, "bond_angles_degrees": [109, 118, 120], "iao_charge": -0.36, "N 1s shift, eV": {"HSE06": 2.91, "r²SCAN": 2.75, "PBEsol": 2.54}, "parts_of_PBEsol's_shift_eV": {"initial_state": 2.81, "final_state": -0.27}, "change_eV": {"HSE06": 2.9, "r²SCAN": 2.74, "PBEsol": 2.53}, "parts_of_PBEsol's_change_eV": {"initial_state": 2.82, "final_state": -0.29}, "size_check_eV": 0.0}], "near_atoms_angstrom": {"N74": [0.03, -0.69, 0.23], "N94": [0.06, -0.51, 1.47], "N64": [1.15, -1.22, -0.43], "N65": [0.45, 1.87, -0.69], "Ga49": [1.24, -1.24, -2.55], "Ga119": [-1.78, -0.58, 2.51], "Ga76": [-0.82, 3.03, -0.03], "Ga83": [2.14, 2.31, -0.05], "Ga82": [3.08, -0.71, 0.02], "Ga50": [0.43, 1.84, -2.55], "N34": [0.0, 0.04, -3.24], "Ga109": [1.47, -1.39, 2.59], "Ga78": [0.86, -3.18, 0.06], "Ga110": [0.55, 2.05, 2.72], "Ga90": [-3.32, 1.04, 0.06], "Ga89": [-2.29, -2.64, 0.07], "N105": [-3.02, 0.76, 1.9], "Ga139": [0.02, -0.11, 5.25]}, "PBEsol's initial-state changes of the near atoms' lines, with no hole, eV": {"N74 1s": 4.61, "N94 1s": 2.82, "N64 1s": 2.54, "N65 1s": -0.37, "Ga49 2p": 1.21, "Ga119 2p": 1.57, "Ga76 2p": 0.51, "Ga83 2p": 0.44, "Ga82 2p": 1.15, "Ga50 2p": 0.36, "N34 1s": 1.02, "Ga109 2p": 1.27, "Ga78 2p": 1.27, "Ga110 2p": 1.76, "Ga90 2p": 1.86, "Ga89 2p": 1.87, "N105 1s": 1.47}}, {"charge": "0", "net_spin_moment_mu_B": 3, "hirshfeld_spins_in_dft's_HSE06": {"N64": 0.28, "N65": 0.7, "N74": 0.71, "N94": 0.7}, "Fermi levels at which our DFT code's HSE06 has it lowest of the charges that stayed at the defect, in eV over the valence edge of GaN where that layer comes nearest, in a gap of 3.21 eV": [0.88, 1.4], "place": "6.1 Å into the GaN from interface 1", "atoms_with_a_hole": [{"atom": "N74", "which": "2.2 Å from the defect's centre", "place": "6.1 Å into the GaN from interface 2", "bonds_angstrom": {"Ga89": 1.92, "Ga90": 1.923, "Ga59": 1.93}, "bond_angles_degrees": [114, 115, 116], "iao_charge": -0.61, "size_check_eV": -0.02}, {"atom": "Ga139", "which": "5.3 Å from the defect's centre", "place": "0.8 Å into the GaN from interface 1", "bonds_angstrom": {"N124": 1.946, "N134": 1.954, "O154": 1.957, "N125": 1.967}, "iao_charge": 0.95, "Ga 2p shift, eV": {"HSE06": 0.41, "r²SCAN": 0.36, "PBEsol": 0.3}, "parts_of_PBEsol's_shift_eV": {"initial_state": 0.15, "final_state": 0.15}, "change_eV": {"HSE06": -0.04, "r²SCAN": -0.07, "PBEsol": -0.09}, "parts_of_PBEsol's_change_eV": {"initial_state": 0.0, "final_state": -0.09}, "size_check_eV": -0.01}, {"atom": "N94", "which": "2.2 Å from the defect's centre", "place": "3.9 Å into the GaN from interface 1", "bonds_angstrom": {"Ga109": 1.916, "Ga110": 1.922, "Ga119": 1.924}, "bond_angles_degrees": [115, 116, 116], "iao_charge": -0.61, "size_check_eV": -0.02}], "near_atoms_angstrom": {"N64": [1.38, -1.34, -0.66], "N74": [-1.97, -0.58, -0.73], "N65": [0.49, 2.0, -0.72], "N94": [0.0, -0.01, 2.2], "Ga49": [1.32, -1.27, -2.55], "Ga82": [3.06, -0.75, -0.04], "Ga78": [0.88, -3.03, 0.0], "Ga90": [-3.09, 0.8, 0.01], "Ga109": [1.37, -1.3, 2.58], "Ga119": [-1.8, -0.55, 2.6], "Ga50": [0.45, 1.78, -2.63], "Ga76": [-0.91, 3.08, 0.03], "Ga59": [-1.75, -0.52, -2.64], "Ga83": [2.24, 2.3, 0.0], "Ga89": [-2.2, -2.34, -0.01], "Ga110": [0.46, 1.81, 2.63], "N34": [0.01, 0.01, -3.23], "Ga139": [0.0, -0.09, 5.26]}, "PBEsol's initial-state changes of the near atoms' lines, with no hole, eV": {"N64 1s": -0.11, "N74 1s": 0.24, "N65 1s": 0.22, "N94 1s": 0.29, "Ga49 2p": -0.1, "Ga82 2p": -0.11, "Ga78 2p": -0.11, "Ga90 2p": -0.07, "Ga109 2p": -0.08, "Ga119 2p": -0.05, "Ga50 2p": -0.07, "Ga76 2p": -0.07, "Ga59 2p": -0.06, "Ga83 2p": -0.08, "Ga89 2p": -0.07, "Ga110 2p": -0.04, "N34 1s": 0.09}}, {"charge": "−3", "net_spin_moment_mu_B": 0, "Fermi levels at which our DFT code's HSE06 has it lowest of the charges that stayed at the defect, in eV over the valence edge of GaN where that layer comes nearest, in a gap of 3.21 eV": [2.04, 3.21], "place": "6.1 Å into the GaN from interface 1", "new_bonds_angstrom": {"N94–Ga139": 2.1}, "broken_bonds_angstrom": {"Ga139–O154": 2.91}, "atoms_with_a_hole": [{"atom": "N74", "which": "2.1 Å from the defect's centre", "place": "6.1 Å into the GaN from interface 2", "bonds_angstrom": {"Ga89": 1.843, "Ga90": 1.845, "Ga59": 1.85}, "bond_angles_degrees": [112, 113, 117], "iao_charge": -0.92, "N 1s shift, eV": {"HSE06": -2.54, "r²SCAN": -2.45, "PBEsol": -2.37}, "parts_of_PBEsol's_shift_eV": {"initial_state": -2.43, "final_state": 0.06}, "change_eV": {"HSE06": -2.53, "r²SCAN": -2.44, "PBEsol": -2.37}, "parts_of_PBEsol's_change_eV": {"initial_state": -2.41, "final_state": 0.04}, "size_check_eV": 0.02}, {"atom": "Ga139", "which": "4.6 Å from the defect's centre", "place": "1.5 Å into the GaN from interface 1", "bonds_angstrom": {"N124": 1.92, "N125": 1.928, "N134": 1.928, "N94": 2.096}, "iao_charge": 0.91, "Ga 2p shift, eV": {"HSE06": -0.83, "r²SCAN": -0.83, "PBEsol": -0.82}, "parts_of_PBEsol's_shift_eV": {"initial_state": -0.92, "final_state": 0.1}, "change_eV": {"HSE06": -1.29, "r²SCAN": -1.26, "PBEsol": -1.21}, "parts_of_PBEsol's_change_eV": {"initial_state": -1.07, "final_state": -0.14}, "size_check_eV": -0.01}, {"atom": "N94", "which": "2.5 Å from the defect's centre", "place": "3.6 Å into the GaN from interface 1", "bonds_angstrom": {"Ga109": 1.875, "Ga119": 1.883, "Ga110": 1.885, "Ga139": 2.096}, "iao_charge": -0.91, "N 1s shift, eV": {"HSE06": -1.76, "r²SCAN": -1.71, "PBEsol": -1.64}, "parts_of_PBEsol's_shift_eV": {"initial_state": -1.77, "final_state": 0.13}, "change_eV": {"HSE06": -1.77, "r²SCAN": -1.72, "PBEsol": -1.65}, "parts_of_PBEsol's_change_eV": {"initial_state": -1.76, "final_state": 0.11}, "size_check_eV": -0.03}], "near_atoms_angstrom": {"N74": [-1.92, -0.54, -0.69], "N64": [1.45, -1.39, -0.68], "N65": [0.48, 1.96, -0.68], "N94": [0.01, 0.01, 2.48], "Ga109": [1.37, -1.28, 2.48], "Ga59": [-1.75, -0.5, -2.53], "Ga49": [1.32, -1.26, -2.52], "Ga50": [0.45, 1.78, -2.52], "Ga119": [-1.8, -0.52, 2.5], "Ga90": [-3.04, 0.77, -0.05], "Ga89": [-2.19, -2.25, -0.06], "Ga78": [0.89, -3.02, -0.04], "Ga110": [0.46, 1.84, 2.52], "Ga82": [3.07, -0.75, -0.07], "Ga83": [2.17, 2.3, -0.05], "Ga76": [-0.86, 3.06, -0.04], "N34": [0.01, 0.02, -3.23], "Ga139": [0.01, -0.02, 4.58]}, "PBEsol's initial-state changes of the near atoms' lines, with no hole, eV": {"N74 1s": -2.41, "N64 1s": -2.4, "N65 1s": -2.41, "N94 1s": -1.76, "Ga109 2p": -1.03, "Ga59 2p": -1.33, "Ga49 2p": -1.34, "Ga50 2p": -1.34, "Ga119 2p": -1.04, "Ga90 2p": -1.34, "Ga89 2p": -1.38, "Ga78 2p": -1.34, "Ga110 2p": -1.07, "Ga82 2p": -1.34, "Ga83 2p": -1.37, "Ga76 2p": -1.35, "N34 1s": -1.09}}], "agreement_of_the_functionals_on_the_changes": {"margin": 0.1, "all methods": {"on_each_atom's_sign": {"agree": 5, "disagree": 0, "too_close_to_tell": 1}, "on_each_pair's_order": {"agree": 15, "disagree": 0}}, "r²SCAN against HSE06": {"on_each_atom's_sign": {"agree": 5, "disagree": 0, "too_close_to_tell": 1}, "on_each_pair's_order": {"agree": 15, "disagree": 0}, "mean_difference": -0.01, "mean_absolute_difference_as_percent_of_the_mean_size": 4.2, "mean_absolute_difference_in_changes_between_atoms_as_percent_of_their_mean_size": 4.3}, "PBEsol against HSE06": {"on_each_atom's_sign": {"agree": 5, "disagree": 0, "too_close_to_tell": 1}, "on_each_pair's_order": {"agree": 15, "disagree": 0}, "mean_difference": -0.0233, "mean_absolute_difference_as_percent_of_the_mean_size": 9.0, "mean_absolute_difference_in_changes_between_atoms_as_percent_of_their_mean_size": 9.2}}, "median minutes for one hole on 32 CPUs, with each functional starting from the last one's orbitals": {"PBEsol": 6.2, "r²SCAN": 6.8, "HSE06": 54.3}, "run_times": ["single points of the ground state in VASP, in PBEsol, then r²SCAN, then HSE06, 4 runs (284 to 285 atoms): 3,827 to 9,503 s each on 32 vCPUs (AMD EPYC, Intel Xeon).", "single points with a core hole in VASP, in PBEsol, then r²SCAN, then HSE06, 13 runs (284 to 285 atoms): 2,924 to 10,460 s each on 32 vCPUs (AMD EPYC, Intel Xeon).", "single points with a core hole in VASP, in PBEsol, then r²SCAN, 4 runs (284 atoms): 962 to 1,360 s each on 32 vCPUs (AMD EPYC, Intel Xeon)."]}